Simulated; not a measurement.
{"formula": "Pd2MnGe", "space_group": "Fm-3m", "property": "Bader charges", "method": {"name": "r²SCAN, with Bader's analysis of the density", "program": "our DFT code", "known_error": "In our tests on over 100 crystals, our DFT code's and VASP's mean charges of an element differed by 0.01 e in the median, and by about 0.3 e at most, in perchlorates, where our DFT code's match a calculation with all the electrons."}, "notes": ["A Bader charge is not an oxidation state: in a salt it's usually smaller, and in an alloy it also counts how the atoms share the space.", "Our own script averages the atoms' charges, and gives any maximum of the density on a bond between two like atoms of a non-metal or metalloid to those atoms.", "Electrons between the atoms, as in an electride, count as an atom's unless the density has a maximum there.", "The remaining notes are on the crystal's structure and ground state.", "r²SCAN can give a metal moments that are too large, or that the real one lacks, and can choose the wrong order."], "structure": {"cell": {"a": 6.187}, "sites": [["Pd", "8c", 0.25, 0.25, 0.25], ["Mn", "4a", 0, 0, 0], ["Ge", "4b", 0.5, 0.5, 0.5]], "relaxed_in": "r²SCAN", "starting_structure": "a calculated one from the Materials Project"}, "values": {"mean_charges_e": {"Pd": -0.55, "Mn": 0.93, "Ge": 0.16}, "mean_basin_volumes_Å3": {"Pd": 16.9, "Mn": 10.7, "Ge": 14.7}}, "ground_state": {"method": "r²SCAN", "program": "our DFT code", "energy_above_hull_meV_per_atom": 63, "magnetic_order": "ferromagnetic"}, "run_times": {"this_property": ["Our DFT code, r²SCAN single point with Bader charges (4 atoms, 16×16×16 k-mesh, spin-polarised): 43 s on 4 vCPUs (AMD EPYC)."]}}